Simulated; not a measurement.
{"formula": "YbICl2", "space_group": "C2/m", "property": "effective masses", "method": {"name": "r²SCAN+rVV10 without spin–orbit coupling or phonons, as the bare bands' conductivity masses, averaged over each edge's carriers at 300 K", "program": "The DFT code and BoltzTraP2 26.3.1", "known_error": "Our tests don't cover masses that fail their checks, or that are from a gap under 0.1 eV."}, "notes": ["Carrier masses, by BoltzTraP2 on the DFT code's bands in r²SCAN+rVV10 without spin–orbit coupling, whose gap is 0.08 eV. They are averaged over the carriers in all of a band edge's valleys at 300 K, with one relaxation time. The figures in these notes are only a guide, and aren't given as values.", "Values are capped at 50 mₑ. A heavier mass is only rough, and the interpolation's noise can make it far too light.", "The remaining notes are on the crystal's structure and ground state.", "r²SCAN binds trivalent Yb too weakly, by about 0.6 eV for each Yb atom beyond its usual error, and divalent YbCl₂ by 0.4, in our tests against measurement. It also puts Yb's filled 4f levels too high, which narrows the gap of a compound of divalent Yb or closes it.", "The ground state's two gaps alone don't show whether spin–orbit coupling has inverted the bands.", "Beside the open 4f shell of trivalent Ce, Eu or Yb, the gap in r²SCAN+rVV10 usually opens at the 4f levels, and was 4 to 8 times too narrow in our tests on five oxides.", "r²SCAN+rVV10 can choose the wrong magnetic order, or give one to a crystal that really has none."], "caution": "Some of these results are doubtful; see the notes after them.", "structure": {"cell": {"a": 6.756, "b": 13.177, "c": 6.345, "beta": 110.9}, "sites": [["Yb", "4g", 0, 0.1788, 0], ["I", "4i", 0.2553, 0, 0.2612], ["Cl", "8j", 0.2608, 0.3128, 0.2458]], "relaxed_in": "r²SCAN+rVV10", "starting_structure": "a guess, made by putting other elements into another crystal's structure, and relaxing or resizing it with learned potentials"}, "values": {"electron_mass_mₑ": null, "hole_mass_mₑ": null}, "ground_state": {"method": "r²SCAN+rVV10", "program": "dft", "energy_above_hull_meV_per_atom": 38, "magnetic_order": "antiferromagnetic"}, "notes_on_the_results": {"notes": ["Electrons: 3.22 mₑ at 2° from [101], 47.6 at 2° from [10−1] and 100 along b, with a harmonic mean of 8.80. Within the layers the mass runs from 8.53 mₑ along a to 100 along b, with a harmonic mean of 15.8, or 14.6 with the heavier counted as 50. Their density-of-states mass, with all bands and valleys, is 12.7 mₑ. At the edge's own wavevector, the next band of its spin lies 0.39 eV higher. Among the states within 0.1 eV of the edge, that vertical distance falls to zero.", "Holes: 0.69 mₑ along [101], 50 along b and 100 at 4° from [10−1], with a harmonic mean of 2.02. Within the layers the mass runs from 1.86 mₑ along a to 50 along b, with a harmonic mean of 3.59. Their density-of-states mass, with all bands and valleys, is 8.04 mₑ. At the edge's own wavevector, the next band of its spin lies 0.54 eV lower. Among the states within 0.1 eV of the edge, that vertical distance falls to about 0.33 eV.", "The magnetic cell is twice as large as the crystal's primitive cell. That folds the bands, so the next band can be the same one, brought from another wavevector.", "The interpolation failed our checks on a uniform k-mesh of 120 points, so these masses are from one of 300, with any finer points near the band edges.", "With a gap under 0.1 eV the masses are unsure, since a slight error in the levels could close it, or change a light mass greatly."]}, "run_times": {"this_property": ["r²SCAN+rVV10 single point with band energies, 19 runs (16 atoms, 192 k-points, spin-polarised): from 28 s (bands at 1 k-point) to 3.3 min (bands at 320 k-points) on 16 vCPUs, summing to 37 min.", "BoltzTraP2, band interpolation and Boltzmann transport (16 atoms, 10 bands, 804 irreducible k-points): 21 s on 4 vCPUs (AMD EPYC).", "BoltzTraP2, band interpolation and Boltzmann transport (16 atoms, 10 bands, 2,205 irreducible k-points): 90 s on 32 vCPUs (Intel Xeon).", "Together these used 11 vCPU-hours."]}}